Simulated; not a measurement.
{"film": "amorphous InGaZnO₄ (cooled at 3 K/ps)", "defect": "an oxygen vacancy", "method": "Plane-wave PAW DFT in VASP 6.6.1, with the potentials In_d, Ga_d_GW, Zn, O and H, at 450 eV, in a periodic amorphous cell of about 72 metal atoms, made self-consistent at the one k-point (¼, ¼, ¼). Each run begins with a rough one in PBEsol, which in a charged cell gives a BRMIX warning, as it starts from neutral atoms. Every run is a single point at a structure that r²SCAN relaxed in our DFT code, in a cell that a learned potential had quenched. A defect's structure is a minimum from a search about one site. It needn't be the lowest there, nor its charge the stable one. The cell has one defect for about 100 O, and a uniform background cancels any charge. Its O are matched to the perfect film's by the least movement, which also names any vacant site, and a distance from the defect is from the nearest of that site and its H. r²SCAN and LAK are meta-GGAs, and HSE06 is a screened hybrid. A quadrupole coupling, as NMR sees it, is C_Q = eQV_zz/h, where V_zz is the largest principal value in size of the electric field gradient at the nucleus, with the atoms at rest and no spin. η is that tensor's asymmetry, from 0 to 1, and near 1 the sign of C_Q means little. Q is 2.85783 for ²H, −25.58 for ¹⁷O, 772 for ¹¹⁵In, 107 for ⁷¹Ga and 122 for ⁶⁷Zn, in mb (Pyykkö, Mol. Phys. 116, 1328, 2018), the last good to 8%. The cores are frozen, so their polarisation is left out. The atoms described are any H, any hydroxyl's O, the nearest metal to any H on metal and, where electrons are trapped, the nearby metal or pair of metals whose spheres gain most s electrons in r²SCAN. Beside an H, those must also match the metals that hold the electrons in our DFT code. If that leaves no O or no metal, the most changed one is added, which is that within 4 Å whose 1s level the defect moves most, up or down. In, Ga and Zn count as bonded to O within 2.65, 2.35 and 2.5 Å, and to H within 2.45, 2.2 and 2.25, and H to O within 1.3.", "film's_making": "The film is modelled by 8 cubic, periodic and stoichiometric cells of 168 atoms, with no surface and no hydrogen of their own. A learned potential cooled each from a melt, at 3 K/ps from 1,900 to 700 K, at no pressure. r²SCAN relaxed the cells to zero pressure, though a cube keeps a shear stress of about 1 GPa, and aged them: it put a vacancy (neutral, and +2) or a proton at each O, or a hydride beside each metal atom, relaxed, undid that and relaxed again, and kept any form that was over 0.04 eV lower with no O–O or metal–metal bond. A wider search can still find lower ones. A sputtered or ALD film isn't made so, and its structure may differ.", "known_errors": "Against PySCF's r²SCAN with all electrons in 11 small molecules, the gradients at In, Ga and Zn were on average 10 to 12% too small with the usual potentials, and 2 to 4% with semicore ones, which free the next s and p shells. With either they were about 4% too small at O, and 3% too large at H. In four cells of amorphous InGaZnO₄, semicore potentials raised In's by 10%, Ga's by 9% and Zn's by 4%. No value here is corrected for that. In five defects' cells with the usual potentials, a cutoff of 600 eV or four k-points moved an element's in r²SCAN by under 1% on average. No larger cell was tried, and no second code has repeated a film.", "lab_check": "Against seven measured couplings of Zn, Ga and O in crystalline oxides and hydroxides, r²SCAN's median miss was 20%, which misses our bar of 15%, LAK's 20% and HSE06's 18%. r²SCAN's were 20 to 26% too small at three Ga, 43% at the one Zn, and up to 17% too large at three O. With semicore potentials, which we tried afterwards, its median miss was 18%. We found none at In or H, or in a film.", "series": "Quadrupole couplings: oxygen vacancies in amorphous InGaZnO₄ (cooled at 3 K/ps)", "cell": {"name": "cell 7, site 105", "atoms_with_no_defect": "In24 Ga24 Zn24 O96", "side_Å": 12.9, "film's_density_g/cm³": 5.88}, "charge": "0", "metals_about_the_vacant_site_in_the_perfect_film": "In2Ga", "atoms_within_4_Å_of_the_defect_or_described_below,_by_their_numbers_in_this_cell,_xyz_in_Å": "the vacant site: 0.00 0.00 0.00; Ga 32: -1.45 -0.39 0.31; In 11: 0.23 1.59 0.71; In 9: 2.07 -0.48 -1.15; O 73: 1.10 1.39 -1.77; O 95: 2.36 0.89 0.53; O 129: -1.68 -1.94 -0.66; O 151: -1.97 -0.57 2.09; O 133: 0.96 -1.81 -2.26; O 143: 0.63 1.02 2.85; O 118: -3.04 0.46 -0.44; Zn 67: 2.17 -0.15 2.29; Zn 70: -0.95 -1.85 -2.46; O 137: 1.81 -1.98 1.95; O 138: -1.55 2.73 1.18; O 87: -1.27 0.10 -3.18; Ga 38: -0.19 1.66 -3.01; O 164: 1.10 3.59 0.14; Ga 40: -3.08 2.20 0.40; In 7: 2.73 2.55 -1.05; Ga 41: -1.78 -3.50 0.30; Zn 53: -3.07 0.37 -2.45", "nuclei": [{"nucleus": "¹⁷O of atom 73", "is": "the most changed O within 4 Å", "neighbours_(and_how_many_O_each_metal_has)": "Ga at 1.81 Å (4 O), In at 2.13 Å (6 O), In at 2.20 Å (5 O), In at 2.63 Å (5 O)", "from_the_defect_Å": 2.5, "in_the_perfect_film": "Ga at 1.79 Å (4 O), In at 2.08 Å (6 O), In at 2.19 Å (6 O)", "moved_from_there_Å": 0.24, "in_the_perfect_film_in_r²SCAN": {"C_Q_MHz": 4.84, "η": 0.72}, "C_Q_MHz": {"r²SCAN": 3.65, "LAK": 3.41, "HSE06": 3.88}, "η": {"r²SCAN": 0.78, "LAK": 0.76, "HSE06": 0.79}}, {"nucleus": "¹¹⁵In of atom 11", "is": "a metal with a share of the trapped electrons", "neighbours": "O at 2.17, 2.25, 2.26, 2.26 and 2.63 Å; nearest metal Ga at 2.62 Å", "from_the_defect_Å": 1.76, "in_the_perfect_film": "O at 2.07, 2.10, 2.15, 2.16 and 2.21 Å; nearest metal Zn at 2.98 Å", "moved_from_there_Å": 0.36, "s_electrons_gained_in_r²SCAN": 0.1, "in_the_perfect_film_in_r²SCAN": {"C_Q_MHz": 150, "η": 0.55}, "C_Q_MHz": {"r²SCAN": 220, "LAK": 223, "HSE06": 233}, "η": {"r²SCAN": 0.61, "LAK": 0.71, "HSE06": 0.63}}, {"nucleus": "⁷¹Ga of atom 32", "is": "a metal with a share of the trapped electrons", "neighbours": "O at 1.85, 1.86 and 1.95 Å; nearest metal In at 2.62 Å", "from_the_defect_Å": 1.54, "in_the_perfect_film": "O at 1.80, 1.82, 1.82 and 1.90 Å; nearest metal Ga at 2.97 Å", "moved_from_there_Å": 0.33, "s_electrons_gained_in_r²SCAN": 0.09, "in_the_perfect_film_in_r²SCAN": {"C_Q_MHz": 18.1, "η": 0.27}, "C_Q_MHz": {"r²SCAN": 19.4, "LAK": 20.5, "HSE06": 20.4}, "η": {"r²SCAN": 0.71, "LAK": 0.76, "HSE06": 0.72}}], "other_atoms_within_4_Å": {"columns": "the atom (and its neighbours), its distance from the defect in Å, C_Q in MHz in the perfect film in r²SCAN, the same here in r²SCAN, LAK and HSE06, and η here in r²SCAN", "rows": ["In 9 (5 O, was 6 O) 2.42 269 362 358 382 0.26", "O 95 (In4Zn) 2.58 0.75 -1.07 -1.06 -1.12 0.56", "O 129 (Ga2Zn) 2.65 4.77 5.12 4.71 5.35 0.27", "O 151 (In2Ga) 2.93 4.34 3.95 3.53 4.22 0.48", "O 133 (In2Zn) 3.05 5.38 5.73 5.28 5.99 0.64", "O 143 (In2Zn2) 3.09 2.63 2.52 2.32 2.68 0.17", "O 118 (InGa2Zn) 3.11 -0.82 1.37 1.30 1.36 0.53", "Zn 67 (4 O) 3.16 23.2 20.3 20.7 20.7 0.57", "Zn 70 (4 O) 3.22 -20.0 15.3 15.4 15.6 0.87", "O 137 (GaZn2) 3.32 3.65 3.67 3.41 3.82 0.17", "O 138 (InGaZn) 3.36 5.62 5.15 4.79 5.30 0.59", "O 87 (Ga2Zn2) 3.43 3.31 3.30 3.13 3.41 0.55", "Ga 38 (4 O) 3.44 -16.4 15.4 15.3 15.9 0.99", "O 164 (In3Ga) 3.76 -2.72 -2.50 -2.40 -2.55 0.31", "Ga 40 (4 O) 3.81 20.3 22.8 22.8 23.7 0.58", "In 7 (6 O) 3.88 -225 -210 -207 -223 0.19", "Ga 41 (4 O) 3.94 -5.6 -3.1 -3.1 -3.2 0.28", "Zn 53 (4 O) 3.95 9.7 10.6 10.8 10.8 0.27"]}, "run_times": ["r²SCAN ground state, with core levels and field gradients, in VASP, 2 runs (167 to 168 atoms): 774 to 1,044 s each on 16 vCPUs (AMD EPYC, Intel Xeon).", "LAK ground state, with core levels and field gradients, in VASP (167 atoms): 881 s on 16 vCPUs (Intel Xeon).", "HSE06 ground state, with core levels and field gradients, in VASP (167 atoms): 2,301 s on 16 vCPUs (AMD EPYC)."]}